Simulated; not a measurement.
{"formula": "ZrIr2Pd", "space_group": "P4/mmm", "property": "electric field gradients and quadrupole couplings", "method": {"name": "r²SCAN", "program": "our DFT code", "known_error": "These runs use's own PAW data, which differ from the ground state's."}, "notes": ["The gradients are for atoms at rest. Vzz is the tensor's principal value of largest size. A coupling is the size of eQVzz/h, for the isotope's tabulated quadrupole moment Q (Stone, IAEA, INDC(NDS)-0833, 2021).", "Spin–orbit coupling is left out, which can move the gradients at and beside Ir. In our tests it moved some heavy elements' by next to nothing, and Bi's in Bi₂Se₃ by over half."], "caution": "Some of these results are doubtful; see the notes after them.", "values": {"sites": {"Zr": {"Vzz_1e21_V_per_m2": -2.63, "asymmetry": 0.0, "isotope": "91Zr", "quadrupole_coupling_size_MHz": 11.2, "highest_NQR_line_MHz": 3.35}, "Ir": {"Vzz_1e21_V_per_m2": 8.53, "asymmetry": 0.55, "Vzz_axis": "along c", "isotope": "191Ir", "quadrupole_coupling_size_MHz": 168, "highest_NQR_line_MHz": 88.3}, "Pd": {"Vzz_1e21_V_per_m2": -2.38, "asymmetry": 0.0, "isotope": "105Pd", "quadrupole_coupling_size_MHz": 37.9, "highest_NQR_line_MHz": 11.4}}}, "structure": {"cell": {"a": 3.993, "c": 3.914}, "sites": [["Zr", "1a", 0, 0, 0], ["Ir", "2e", 0, 0.5, 0.5], ["Pd", "1c", 0.5, 0.5, 0]], "relaxed_in": "r²SCAN", "starting_structure": "a calculated one from the Alexandria database"}, "ground_state": {"method": "r²SCAN", "program": "our DFT code", "energy_above_hull_meV_per_atom": 88, "magnetic_order": "none"}, "notes_on_the_results": {"notes": ["By Löwdin's projections in our DFT code, Ir's d orbitals hold 7.98 electrons, and dxy + dx²−y² − (dxz + dyz)/2 − dz² is −0.09, with z along the axis of Vzz. These counts move charge from anions to cations, so they compare only between sites with like neighbours, and to about 0.03 electron. A positive imbalance makes Vzz more positive, but uneven p orbitals, which aren't counted, often outweigh it.", "The gradient at Pd is what is left of large parts that cancel. In our repeats of gradients over 0.3 × 10²¹ V/m² that passed our other checks, our DFT code's and VASP's sizes differed by over a quarter at 3 of 36 sites of Pd.", "The gradient at Ir is less sure than the known error says.", "At Zr and Pd, a coarser mesh of k-points may change the gradient by up to a quarter, or by 0.04 × 10²¹ V/m² where it is small."]}, "run_times": {"this_property": ["Our DFT code, r²SCAN single point with electric field gradients (4 atoms, 15,680 k-points): 2.9 min on 4 vCPUs (Intel Xeon).", "Our DFT code, r²SCAN single point with electric field gradients on a coarser k-mesh as a check (4 atoms, 6,300 k-points): 58 s on 4 vCPUs (Intel Xeon).", "Our DFT code, r²SCAN single point (4 atoms, 3,380 k-points): 26 s on 4 vCPUs (Intel Xeon).", "Together these used 17 vCPU-minutes."]}}